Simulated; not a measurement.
{"formula": "RbTbSe2", "space_group": "R-3m", "property": "relaxed structure and ground state", "method": {"name": "revPBE", "program": "our DFT code", "in_general": "The crystal is relaxed with density functional theory in our DFT code, a plane-wave PAW code, using revPBE, a GGA functional, with spin. DFT starts from a learned potential's guess (PET-MAD or PET-OMat) where that lies near the starting structure, and from the starting structure too where the guess goes far. A few collinear magnetic orders are tried wherever a moment survives, and the relaxation keeps the starting symmetry unless such an order lowers it. All this is at 0 K, for perfectly ordered crystals, without zero-point energy, spin–orbit coupling, a Hubbard U or long-range dispersion forces.", "caveats": ["Holding 4f in the core can leave false steps in formation energy against La and Lu, which keep it in the valence. We haven't measured them in revPBE. A frozen 4f shell overstates the lanthanides' contraction. In our r²SCAN tests against measured cells, insulators' volumes were typically 2% too large with Pr or Nd and 1 to 2% too small with Dy to Tm, against 0.5% too large with Y, La or Lu.", "Our PAW files hold the 4f electrons of Tb in the core, as those of a trivalent ion, so its 4f moments and levels are left out unless a method treats that shell by name."]}, "notes": ["Tb is calculated as trivalent, with its 4f electrons held in the core, so their moment and levels are left out. Its PAW file is pslibrary's, regenerated by Quantum ESPRESSO 7.5's atomic code with an added f projector that was set by agreement with VASP.", "Holding 4f in the core can leave false steps in formation energy against La and Lu, which keep it in the valence. We haven't measured them in revPBE. A frozen 4f shell overstates the lanthanides' contraction. In our r²SCAN tests against measured cells, insulators' volumes were typically 2% too large with Pr or Nd and 1 to 2% too small with Dy to Tm, against 0.5% too large with Y, La or Lu."], "structure": {"cell": {"a": 4.304, "c": 24.332}, "sites": [["Rb", "3a", 0, 0, 0], ["Tb", "3b", 0, 0, 0.5], ["Se", "6c", 0, 0, 0.2312]], "relaxed_in": "revPBE", "starting_structure": "a measured one from the Crystallography Open Database", "before_relaxation": {"space_group": "R-3m", "cell": {"a": 4.22, "c": 23.631}, "sites": [["Rb", "3a", 0, 0, 0], ["Tb", "3b", 0, 0, 0.5], ["Se", "6c", 0, 0, 0.2327]]}}, "values": {"volume_Å3_per_atom": 32.53, "density_g_per_cm3": 5.13, "formation_energy_eV_per_atom": -1.697, "band_gap_eV": 2.08, "least_direct_gap_eV": 2.77, "magnetic_order_without_4f_moments": "none"}, "measured": ["Measured at 153 K: a = 4.220 Å and c = 23.631 Å (Deng et al., Inorganic Chemistry, 2002; COD 4318775). The relaxed volume is 7.1% larger. In the measured cell, the relaxed fractional coordinates put every atom within 0.04 Å of its measured place."], "notes_on_the_results": {"notes": ["Relaxed RbTbSe₂: space group R-3m, 4 atoms in the primitive cell, 32.53 Å³ per atom, 5.13 g/cm³", "Neighbours: Rb has 6 Se at 3.51 Å [RbSe₆ octahedron, angles 76 to 104°]. Tb has 6 Se at 2.94 Å [TbSe₆ octahedron, angles 86 to 94°]. Se has 3 Tb at 2.94 Å and 3 Rb at 3.51 Å.", "Formation energy: −1.697 eV per atom, from bcc Rb (space group Im-3m), hcp Tb (space group P6_3/mmc) and trigonal Se (space group P3_121).", "Magnetism: no moments survive from a start with parallel spins. Tb's 4f moment is left out, since its 4f electrons are held in the core.", "Band gap (revPBE): 2.08 eV, indirect, from Γ to the zone-boundary point k = (0, 0.5, 1). The least direct gap is 2.77 eV, at a point near k = (0.32, 0, 1.4). Here k is in the reciprocal axes of the conventional cell."]}, "run_times": {"this_calculation": ["Our DFT code, revPBE single point, 2 runs (4 atoms): 4 s (338 k-points) and 5 s (100 k-points, spin-polarised) on 4 vCPUs (AMD EPYC).", "Our DFT code, revPBE relaxation (4 atoms, 100 k-points, 6 steps): 13 s on 4 vCPUs (AMD EPYC).", "Our DFT code, revPBE single point with band energies, 2 runs (4 atoms, 81 k-points): 2 s (bands at 19 k-points) and 3 s (bands at 51 k-points) on 4 vCPUs (AMD EPYC).", "Together these used 1.8 vCPU-minutes."]}}